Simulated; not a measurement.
{"formula": "C12H4B2Br2Cl4", "space_group": "C2/c", "property": "effective masses", "method": {"name": "r²SCAN+rVV10 without spin–orbit coupling or phonons, as the bare bands' conductivity masses, averaged over each edge's carriers at 300 K", "program": "The DFT code and BoltzTraP2 26.3.1"}, "notes": ["A carrier's mass is the harmonic mean over directions.", "The distance to the next band is the least at one k-point, among the states within 0.1 eV of the edge.", "A density-of-states mass gives the effective density of states at 300 K, and can lie under the conductivity mass where a band isn't parabolic.", "Values are capped at 50 mₑ. A heavier mass is only rough, and the interpolation's noise can make it far too light.", "Coordinates of k are in the reciprocal axes of the conventional cell.", "The remaining notes are on the crystal's structure and ground state.", "In a crystal of molecules, the gap in r²SCAN+rVV10 was typically 35 to 45% narrower than by G₀W₀ in our tests."], "values": {"electron_mass_mₑ": 6.5, "electron_masses_by_direction_mₑ": {"along b": 2.8, "along c": 10, "normal to the bc plane": "over 50"}, "electron_density_of_states_mass_mₑ": 5.9, "effective_density_of_conduction_states_at_300_K_per_cm3": 3.6e+20, "conduction_bottom_at": "zone-boundary point k = (0.5, 0.5, 0)", "distance_to_the_next_conduction_band_eV": 0.0, "hole_mass_mₑ": 12, "hole_masses_by_direction_mₑ": {"along b": 4.4, "at 5° from a": "over 50", "at 5° from the normal to the ab plane": "over 50"}, "hole_density_of_states_mass_mₑ": 11, "effective_density_of_valence_states_at_300_K_per_cm3": 8.9e+20, "valence_top_at": "zone-boundary point k = (0.5, 0.5, 0)", "distance_to_the_next_valence_band_eV": 0.0}, "structure": {"cell": {"a": 20.922, "b": 3.83, "c": 17.902, "beta": 103.2}, "sites": [["C", "8f", 0.0374, 0.1803, 0.0731], ["C", "8f", 0.0698, 0.1447, 0.0117], ["C", "8f", 0.0705, 0.3422, 0.1408], ["C", "8f", 0.1337, 0.271, 0.0213], ["C", "8f", 0.1345, 0.4624, 0.1497], ["C", "8f", 0.1663, 0.4256, 0.0896], ["H", "8f", 0.0467, 0.3741, 0.1882], ["H", "8f", 0.1594, 0.2477, 0.9753], ["B", "8f", 0.0332, 0.036, 0.4368], ["Br", "8f", 0.0763, 0.0769, 0.3526], ["Cl", "8f", 0.1732, 0.3484, 0.7348], ["Cl", "8f", 0.2456, 0.4297, 0.5989]], "relaxed_in": "r²SCAN+rVV10", "starting_structure": "a measured one from the Crystallography Open Database"}, "ground_state": {"method": "r²SCAN+rVV10", "program": "dft", "energy_above_hull_meV_per_atom": 272, "magnetic_order": "none"}, "notes_on_the_results": {"notes": ["Electrons, whose edge lies at the zone-boundary point k = (0.5, 0.5, 0): 2.83 mₑ along b, 10.1 along c and 160 normal to the bc plane, with a harmonic mean of 6.53. Their density-of-states mass, with all bands and valleys, is 5.86 mₑ. At the edge's own wavevector, the next band lies 0.06 eV higher. Among the states within 0.1 eV of the edge, that vertical distance falls to zero.", "Holes, whose edge lies at the zone-boundary point k = (0.5, 0.5, 0): 4.40 mₑ along b, 82 at 5° from a and 520 at 5° from the normal to the ab plane, with a harmonic mean of 12.4. Their density-of-states mass, with all bands and valleys, is 10.8 mₑ. At the edge's own wavevector, the next band lies 0.02 eV lower. Among the states within 0.1 eV of the edge, that vertical distance falls to zero."], "on_the_method": {"known_error": "We have no test on crystals of molecules or on bands as narrow as its electrons' and holes', whose masses depend strongly on the functional, and whose real carriers often hop as small polarons."}}, "run_times": {"this_property": ["r²SCAN+rVV10 single point with band energies, 5 runs (48 atoms, 20 k-points): from 12 s (bands at 1 k-point) to 2.6 min (bands at 320 k-points) on 16 vCPUs, summing to 4.4 min.", "BoltzTraP2, band interpolation and Boltzmann transport (48 atoms, 6 bands, 114 irreducible k-points): 3 s on 4 vCPUs (AMD EPYC).", "Together these used 71 vCPU-minutes."]}}